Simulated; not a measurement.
{"formula": "TaMnP", "space_group": "P-62m", "property": "magnetic ground state among collinear orders", "method": {"name": "r²SCAN", "program": "dft", "known_error": "On metals of V to Ni other than oxides and halides in our tests, it told rightly whether a magnet has a net moment or is an antiferromagnet in 82 of 96, made strong magnets' net moments 14% too large on average, and gave moments to 13 of 22 that have no magnetic order. Its competing phases and elements may have used any of our builds. Put on one zero, their energies agreed within 0.13 meV per atom in nine of ten, but about one magnetic run in fifty ended in another state."}, "notes": ["The moments are spins alone, and a site's is that within a sphere whose radius is about 0.4 of its atom's shortest bond.", "The values with spin–orbit coupling rest on a further run, with no atom moved and the spins started along c. All the others leave it out.", "The polarisation is averaged over about 0.1 eV.", "Moments that are too large can reverse the polarisation's sign, as they do in iron.", "In our tests r²SCAN made most magnetic metals' net moments too large, a few by over half. A weak moment can be several times too large, and even a large one may not be real."], "caution": "Some of these results are doubtful; see the notes after them.", "values": {"magnetic_order": "ferrimagnetic", "kind_of_order_is_decided_in_this_method": true, "net_moment_μB_per_formula_unit": 0.72, "magnetisation_T": 0.21, "site_moments_μB": {"Ta": [-0.01, -0.04], "Mn": [2.35, -2.43]}, "spin_polarisation_at_fermi_level_percent": 6, "with_spin_orbit": {"sizes_of_spin_moments_μB": {"Mn": 2.37}, "net_spin_moment_μB_per_formula_unit": 0.73}, "without_it_on_the_same_k_points": {"sizes_of_spin_moments_μB": {"Mn": 2.37}, "net_spin_moment_μB_per_formula_unit": 0.73}, "list_of_orders": [{"order": "the ground state's order (spins opposed in 2/3 of the Mn–Mn pairs at 2.77 Å, none at 3.42 Å, 2/3 at 4.13 Å and none at 6.29 Å)", "energy_meV_per_magnetic_atom": -126}, {"order": "spins opposed in none of the Mn–Mn pairs at 2.77 Å, none at 3.42 Å, 2/3 at 4.13 Å and 2/3 at 6.29 Å", "energy_meV_per_magnetic_atom": -122}, {"order": "spins opposed in 2/3 of the Mn–Mn pairs at 2.77 Å, none at 3.42 Å, 2/3 at 4.13 Å and 2/3 at 6.29 Å", "energy_meV_per_magnetic_atom": -117}, {"order": "spins opposed in 2/3 of the Mn–Mn pairs at 2.77 Å, none at 3.42 Å, 1/3 at 4.13 Å and 2/3 at 6.29 Å", "energy_meV_per_magnetic_atom": -62}, {"order": "parallel spins (1.5 μB on Mn)", "energy_meV_per_magnetic_atom": 0}]}, "structure": {"cell": {"a": 6.315, "c": 3.467}, "sites": [["Ta", "3f", 0.4085, 0, 0], ["Mn", "3g", 0.7493, 0, 0.5], ["P", "1a", 0, 0, 0], ["P", "2d", "1/3", "2/3", 0.5]], "relaxed_in": "r²SCAN", "starting_structure": "a calculated one from the Open Quantum Materials Database"}, "ground_state": {"method": "r²SCAN", "program": "dft", "energy_above_hull_meV_per_atom": 32}, "notes_on_the_results": {"notes": ["By their coarse meshes of k-points, the list's energies can be several meV off.", "The crystal lies 32 meV per atom above another structure of this formula, one from the Materials Project in space group Pnma.", "Spins are opposed in 2/3 of the Mn–Mn pairs at 2.74 Å and in none at 3.47 Å.", "This is the lowest state found from 16 collinear starts. The list's distances and energies, per Mn, are from rougher runs with fewer k-points, on the structure relaxed from parallel spins. With the two compared states relaxed and with the full k-points, this state lies 147 meV per Mn below parallel spins. The list leaves out further states, from −24 up.", "By our own fit to the orders' energies, the couplings compete. So a non-collinear order, which this search leaves out, is likely to be lower.", "In its magnetic order, a distortion shifts atoms by up to 0.02 Å, which is averaged out in the structure that is given."]}}